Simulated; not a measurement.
{"formula": "CaCoIrP2", "space_group": "I-4m2", "property": "orbital make-up of the electronic states", "method": {"name": "r²SCAN, with Löwdin's projections of the states", "program": "our DFT code", "known_error": "In our tests on 61 crystals, our DFT code and VASP agreed within 0.05 eV on a centre and 1 point on a share nine times in ten, but another choice of orbitals often changes a share by 10 to 60% of itself, and typically moves a centre by 0.1 eV, or by 0.3 for an early metal's d and 0.7 for a metal's p."}, "notes": ["Our DFT code projects the states on free atoms' orbitals, made orthogonal by Löwdin's method, and our own script averages over energy, so counts and shares are approximate.", "A shell's centre is the mean energy of the middle 80% of its filled states, over all its element's atoms, and its marks are the means around their 10% and 90% points. Its count includes its share of the bonds, so a formally empty shell has one too.", "Energies are from the Fermi level, and states are counted down to −12 eV, or −17 for P 3p. A shell may have gaps between its marks, so its centre is a mean and needn't be a level. Weight in a distant band can pull a mark far out, and the centre too.", "Densities of states are of both spins, and are converged to about 5%, except beside narrow peaks and in dips. Those at the Fermi level are averaged over about 0.1 eV, so beside a steep edge they take in its tail.", "The rest of the states lies in shells that aren't named, such as most elements' outer s, or in no orbital, as between the atoms. Most metals' empty p shells aren't projected on, so their neighbours' counts and shares take in part of that weight.", "The empty d shell of Ca is projected on for the shares, and not for the counts.", "The d shell of Ca is wide enough to take in part of the neighbours' states, so its weight at the Fermi level can be too high.", "These states are calculated without spin–orbit coupling, which would split Ir 5d.", "The remaining notes are on the crystal's structure and ground state.", "r²SCAN puts the magnetic metals Cr, Fe and Co too low in energy beside many of their compounds, so one that has been made can seem unstable, most of all where that element is among its competing phases.", "r²SCAN can give a metal moments that are too large, or that the real one lacks, and can choose the wrong order."], "values": {"filled_shells": {"Co 3d": {"electrons_per_atom": 8.0, "centre_eV": -2.3, "lower_mark_eV": -4.5, "upper_mark_eV": -0.8}, "Ir 5d": {"electrons_per_atom": 8.1, "centre_eV": -4.04, "lower_mark_eV": -6.7, "upper_mark_eV": -1.4}, "P 3p": {"electrons_per_atom": 3.8, "centre_eV": -5.38, "lower_mark_eV": -7.8, "upper_mark_eV": -1.8}}, "states_at_the_fermi_level_per_eV_per_atom": 0.33, "mean_states_per_eV_per_atom_in_ranges_from_the_fermi_level": {"−1.5 to 0 eV": 0.59, "−0.3 to 0 eV": 0.39, "0 to 0.3 eV": 0.26, "0 to 1.5 eV": 0.46}, "shares_at_the_fermi_level_percent": {"Co 3d": 32, "P 3p": 22, "Ir 5d": 19, "Ca 3d": 15, "the rest": 13}, "states_at_the_fermi_level_per_eV_per_atom_of_its_element": {"Ca 3d": 0.24, "Co 3d": 0.52, "Ir 5d": 0.31, "P 3p": 0.18}}, "structure": {"cell": {"a": 3.967, "c": 9.635}, "sites": [["Ca", "2a", 0, 0, 0], ["Co", "2c", 0, 0.5, 0.25], ["Ir", "2d", 0, 0.5, 0.75], ["P", "4e", 0, 0, 0.3746]], "relaxed_in": "r²SCAN", "starting_structure": "a calculated one from the Alexandria database"}, "ground_state": {"method": "r²SCAN", "program": "our DFT code", "energy_above_hull_meV_per_atom": 80, "magnetic_order": "antiferromagnetic"}, "notes_on_the_results": {"notes": ["Within 1.5 eV of the Fermi level the density of states, per eV and atom and averaged over about 0.1 eV, is highest (1.00) at the lower end of that range. Within 1.5 eV of the Fermi level it is lowest (0.25) at +0.20 eV."]}, "run_times": {"this_property": ["Our DFT code, r²SCAN single point with density of states, 2 runs (10 atoms, 448 k-points, 2,352-point k-mesh for the density of states, spin-polarised): 78 to 87 s each on 16 vCPUs (AMD EPYC).", "Of these, the runs added for the analysis of the shells (methods run: r²SCAN) used 23 vCPU-minutes.", "Of these, the runs added for the analysis of the Fermi level (methods run: r²SCAN) used 21 vCPU-minutes.", "A calculation may also rest on runs that weren't added for it."]}}